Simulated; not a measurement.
{"title": "Electromigration: the electrons' wind on dissolved Co as it jumps into a vacancy of Ir", "method": "Plane-wave PAW DFT, at 570 eV with a Fermi–Dirac smearing of 0.1 eV and no spin–orbit coupling, in a cell of 64 sites at the cold lattice. r²SCAN relaxed this named jump's ends, from shaken starts, and its path, by a nudged elastic band of five images, and searched its start and top for lower electronic states. Other routes through the crystal weren't searched here. On a spline through that band, and with no further relaxation, 17 images (half of them by symmetry) gave self-consistent Hamiltonians on 5×5×5 k-points, which the program projected on s, p and d orbitals on 2×2×2. The highest energy is that of a parabola through the top three. The wind is from our own script, and not from that program. It sets each Hamiltonian into the infinite crystal, solves for the scattered waves at the Fermi level (broadened by 0.06 eV) to all orders, fills them as a current would with one relaxation time for all, in both spins, and sums their work on the atom and its yielding neighbours. Between images it interpolates the Hamiltonians by a cubic, and takes more points of that wherever the force peaks. PBEsol and RPBE take the same path, scaled to each one's own volume of the crystal, and start from the same spin state. In r²SCAN, PBEsol and RPBE we ran the images again and followed the atom's d shell. A search for lower states, which alone had fewer k-points, gave a further start at the first image and the middle one. Wherever an orbital's filling changed by over 0.2 between two images, or the shell's moment by over 0.5 μB, each one's state started a run at the other, and images were added between them unless both states lasted. The lowest state found is taken at each place, to within 2 meV. Each state has its own cubic, and a switch runs along a straight line between two Hamiltonians. This is a jump in the bulk, whereas atoms in a thin line mostly move along its boundaries and faces.", "our tests": "From cells of 64 sites to ones of 108 or 125, r²SCAN's K changed by 1 to 11% for the own atoms of Al, Cu and Mo, by 9 µΩ·cm (over half of a value near zero) for Rh's, and by 40% for Ni in NiAl. From about 100 sites to twice as many, it changed by 7% for that jump and by 4% for one of Al in CuAl2. Twice as many images changed it by 2% or less for Mn in Cu and Nb in Al3Nb, by 3 and 12 µΩ·cm (17% and nearly all, of values near zero) for Ir in IrAl and Rh in RhSi, and by 6 to 48% for Co in Cu, Rh, Ir, W and Co2Si, whose electronic state seems to switch on the way. A band of 11 images changed it by at most 5% in five crooked jumps, and twice the broadening raised Mo's by 11%. On unrelaxed jumps in PBEsol, a rough second route through the program's own linear response gave the force at the top within about 15% in Cu and Al and 35% in Mo. The single relaxation time is untested, and matters most where electrons and holes nearly cancel.", "lab check": "This method missed its lab check. Against 14 firmly measured effective charges times resistivities, nearly all in noble or simple metals, the main method had the wrong sign in 1 (sodium, whose cold cell distorted), and erred by a factor of 1.7 on average, with a wrong sign counted as tenfold. Against 14 less certain ones it had the wrong sign in 4, and the factor was 3.3. In transition metals its sign was wrong in 3 of 4. Most measurements include the direct force, and laboratories differ severalfold. We found none for Ru, Mo, Rh, Ir, W or a compound.", "host": {"formula": "Ir", "structure": "fcc", "space group": "Fm-3m (225)", "a, b and c in r²SCAN, Å": [3.846, 3.846, 3.846]}, "jump": {"sites": "from the Ir site to another", "length, Å": 2.72, "in units of a, b and c": [0.0, 0.5, 0.5]}, "result": {"about": "K is the current's work over the whole jump, divided by the jump's length, the charge e and the current density. It's negative where the atom is pushed along the electrons' flow, towards the anode, and K over the metal's resistivity is the wind's part of this jump's effective charge Z*. The field's direct force isn't in it. An element's measured Z* combines all the jumps that carry it through the crystal, and a solute's also has the flow of vacancies around it.", "the wind's coefficient K, in µΩ·cm, for a current along the jump": {"r²SCAN": 40, "PBEsol": 29, "RPBE": 47}, "K with the Fermi level 0.05 eV lower and higher, in r²SCAN": [42, 37], "direction": "As calculated, with the current along the jump, the wind pushes it against the electrons' flow in each method, and their range is 47% of their mean. K's real sign may be the opposite, since this method often had the wrong sign against the few, uncertain measurements in transition metals. This record's doubts may reach the sign too.", "the size of its mean force at 10 MA/cm², in r²SCAN, eV/µm": 0.04, "the highest energy over the start, with no current, eV": {"r²SCAN": 1.19, "PBEsol": 1.62, "RPBE": 1.36}, "rates": {"about": "The common logarithm of (kT/h) exp(−E/kT), per second, for this jump once the vacancy is there, with the highest energy as E. The prefactor is assumed, so it may be a power of ten or two off. In our tests, larger cells changed such barriers by up to 7%, or by up to about 2.5 powers of ten at 105 °C.", "105 °C": {"r²SCAN": -3.0, "PBEsol": -8.7, "RPBE": -5.2}, "400 °C": {"r²SCAN": 4.2, "PBEsol": 1.0, "RPBE": 3.0}}}, "along the path, in r²SCAN": {"the atom's progress along the jump at each image, Å": [0.01, 0.18, 0.34, 0.51, 0.68, 0.85, 1.02, 1.19, 1.36, 1.53, 1.7, 1.87, 2.04, 2.21, 2.37, 2.54, 2.7], "energy at each image, eV": [0.0, 0.06, 0.22, 0.42, 0.65, 0.86, 1.05, 1.16, 1.19, 1.16, 1.05, 0.86, 0.65, 0.42, 0.22, 0.06, 0.0], "K in each stretch between images, µΩ·cm": [115, 277, 122, 91, 53, 44, -330, -39, -39, -330, 44, 53, 91, 123, 276, 116], "its nearest atoms in r²SCAN, Å": {"at the start": ["2 Ir at 2.69", "2 Ir at 2.70", "7 Ir at 2.71"], "at the top": ["4 Ir at 2.44"]}, "its moment at each image, μB": [2.0, 2.0, 2.1, 2.1, 2.1, 2.1, 2.1, 2.1, 2.1, 2.1, 2.1, 2.1, 2.1, 2.1, 2.1, 2.0, 2.0], "the whole defect's resistivity, µΩ·cm per at.%": {"by our script, with Ziman's formula, along the jump": {"at the start": 5.22, "at the middle image": 6.07}}}, "the states of the atom's d shell": {"our tests": "Our tests above were made without following the states. With that, about 30% more images changed r²SCAN's K by at most 2 µΩ·cm (4%) for Co in Cu, Rh, Ir and W. A state that no start or search reaches would still be missed.", "r²SCAN": {"self-consistent runs": 21, "switches in the path's first half": [{"the atom's progress, Å": 0.27, "made": "across a short stretch, at each of whose ends we found only one state", "largest change in one orbital's filling (or 0.4 of that in the moment, if more)": 0.27, "its share of K, with its mirror image's, µΩ·cm": 15}, {"the atom's progress, Å": 0.61, "made": "where the two states' energies cross or tie", "largest change in one orbital's filling (or 0.4 of that in the moment, if more)": 0.58, "its share of K, with its mirror image's, µΩ·cm": -1}, {"the atom's progress, Å": 1.1, "made": "where the two states' energies cross or tie", "largest change in one orbital's filling (or 0.4 of that in the moment, if more)": 0.7, "its share of K, with its mirror image's, µΩ·cm": -43}]}, "PBEsol": {"self-consistent runs": 11, "switches in the path's first half": "none"}, "RPBE": {"self-consistent runs": 11, "switches in the path's first half": "none"}}, "doubts": ["Some of these results are doubtful; see the notes after them."], "series": ["The electrons' wind on dissolved Co in conductors for wiring", "The electrons' wind on atoms that jump 2.72 Å into a vacancy of Ir"], "structures, in r²SCAN": {"crystal": {"primitive vectors, Å": [[0.0, 1.9228, 1.9228], [1.9228, 0.0, 1.9228], [1.9228, 1.9228, 0.0]], "atoms, Å": ["Ir 0 0 0"], "supercell, in primitive vectors": [[4, 0, 0], [0, 4, 0], [0, 0, 4]]}, "the jump's two sites, Å": [[0.0, 0.0, 0.0], [0.0, 1.9228, 1.9228]], "the atom and its nearest at the start, from its first site": ["Co 0 0.01 0.01", "Ir 0 -1.889 1.918", "Ir 0 1.918 -1.889", "Ir -1.918 0.01 1.917", "Ir 1.918 0.01 1.917", "Ir -1.918 1.917 0.011", "Ir 1.918 1.918 0.01", "Ir -1.912 -1.91 -0.001", "Ir -1.911 0 -1.91", "Ir 1.912 0 -1.909", "Ir 1.912 -1.91 0", "Ir 0 -1.907 -1.906", "Ir 0 0.014 3.82", "Ir 0 3.821 0.014", "Ir -3.832 0.001 0", "Ir 3.832 0 0.001", "Ir 0 -3.832 0", "Ir 0 -0.001 -3.831"], "the atom and its nearest at the top, from its first site": ["Co 0 0.961 0.961", "Ir 2.006 1.948 -0.025", "Ir -2.006 -0.025 1.948", "Ir 2.006 -0.025 1.948", "Ir -2.006 1.948 -0.025", "Ir 0 1.91 -1.881", "Ir 0 0.013 3.804", "Ir 0 -1.882 1.91", "Ir 0 3.805 0.013", "Ir -1.905 -1.899 -0.003", "Ir -1.905 -0.003 -1.899", "Ir -1.905 3.822 1.925", "Ir 1.905 -0.003 -1.899", "Ir 1.905 -1.899 -0.002", "Ir 1.905 3.822 1.926", "Ir 1.905 1.926 3.822", "Ir -1.905 1.925 3.822", "Ir 0 -1.897 -1.897", "Ir 0 3.82 3.82"]}, "notes_on_the_results": {"doubts": ["In r²SCAN the atom's d shell abruptly changes its filling, so K is rough. The straight line between two Hamiltonians is an assumption, and these runs can't say whether a real atom has such states. "]}, "run_times": ["r²SCAN relaxation of the perfect crystal (1 atoms): 4 s on 8 vCPUs (AMD EPYC).", "r²SCAN relaxations and nudged elastic band in the DFT code (63 atoms): 7,682 s on 16 vCPUs (AMD EPYC).", "r²SCAN single points along a jump, with their models in local orbitals, in the DFT code (63 atoms): 6,557 s on 16 vCPUs (Intel Xeon).", "r²SCAN single points along a jump, with their models in local orbitals, in the DFT code (63 atoms): 1,080 s on one H100.", "PBEsol stresses of the perfect crystal, for its volume, in the DFT code (1 atoms): 7 s on 8 vCPUs (AMD EPYC).", "PBEsol single points along a jump, with their models in local orbitals, in the DFT code (63 atoms): 4,714 s on 16 vCPUs (AMD EPYC).", "PBEsol single points along a jump, with their models in local orbitals, in the DFT code (63 atoms): 326 s on one H100.", "RPBE stresses of the perfect crystal, for its volume, in the DFT code (1 atoms): 7 s on 8 vCPUs (AMD EPYC).", "RPBE single points along a jump, with their models in local orbitals, in the DFT code (63 atoms): 2,707 s on 16 vCPUs (AMD EPYC).", "RPBE single points along a jump, with their models in local orbitals, in the DFT code (63 atoms): 296 s on one H100.", "r²SCAN residual resistivity in the DFT code (63 atoms): 362 s on 16 vCPUs (AMD EPYC)."]}